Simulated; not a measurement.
{"material": "amorphous SiO₂/largely crystalline HfO₂ with an oxide layer of 50% Ce and 50% Po", "family": "dipole layers between amorphous silica and largely crystalline hafnia", "design": {"dopant": "Ce", "codopant": "Po", "share": 50}, "added_cations_1e14_per_cm2": {"Ce": 3.63, "Po": 3.63}, "method": "Learned potentials made this structure. NEP89 quenched the two films, and PET-MAD relaxed them, and then, with every mass set to 25 u, melted the middle of the stack at 5000 K, held it at 3200 K for 4.5 ps, cooled it to 1400 K in 9 ps and then to 100 K, and relaxed it. r²SCAN at 500 eV (PAW, Γ point, dipole correction) then relaxed it for up to 12 steps, towards 0.12 eV/Å. Atoms tagged 0 stayed where the potentials put them, and those tagged 2 moved as one body. The undoped stacks' and crystalline oxides' values were calculated beforehand in the DFT code, with the same PAW files. A threshold shift is the vacuum step of a blank, which is the same stack with a layer of HfO₂, less this stack's.", "check_against_measurements": "This method missed its check: for six elements, differences between mean shifts were 0.32 V off, where 0.25 was allowed and predicting no change gives 0.44. That supports a large change's direction, and not its size. The other quantities are unchecked. No measured shift was compared for Ce. No measured shift was compared for Po.", "limits": "There is no silicon channel, gate metal or fixed charge, and the layer was put at the interface by hand. The potentials have no explicit long-range electrostatics. PET-MAD's energies favour large dipoles more than r²SCAN's do, so it probably exaggerates differences between layers. The slab's free faces can set its gap. The melt's height is fixed by an assumed volume for each oxide, which the added thickness mostly repeats.", "note": "This is one small glass. Its step scatters from glass to glass by 0.6 to 1.2 V, depending on the layer, so only the mean of many is a prediction. A state's shares are as the DFT code divides it among the atoms, and another division would give other shares.", "zero_of_the_shifts": "The blank only adds HfO₂ to HfO₂, which should shift nothing, yet its vacuum step lies 0.26 ± 0.05 V from that of the stack with no layer, for an unknown cause. So the zero of these shifts is unsure by about that much, and those from the blank were mostly more negative than the measured ones.", "threshold_shift_of_all_cells_V": {"mean": -0.741, "standard_error": 0.06, "cells": 122, "mean_from_the_stack_with_no_layer": -0.474}, "r2SCAN": {"vacuum_step_hafnia_less_silica_eV": -0.021, "slab_gap_eV": 0.715, "highest_filled_state_shares": {"O": 0.95, "Si": 0.0, "Hf": 0.05, "Ce": 0.0, "Po": 0.0}, "lowest_empty_state_shares": {"O": 0.03, "Si": 0.0, "Hf": 0.0, "Ce": 0.97, "Po": 0.0}, "threshold_shift_V": -1.374, "largest_force_left_eV_per_angstrom": 0.072, "dopants": {"Ce": {"effective_coordination_number": 4.78, "oxygen_bond_angstrom": 2.224, "share_of_its_oxygens_on_Si": 0.42, "share_of_its_oxygens_on_Hf": 0.32}, "Po": {"effective_coordination_number": 3.64, "oxygen_bond_angstrom": 2.063, "share_of_its_oxygens_on_Si": 0.29, "share_of_its_oxygens_on_Hf": 0.29}}, "Si_O_Si_bridges": 42, "oxygens_on_one_Si": 12, "O_O_bonds": 0}, "structure_from_the_learned_potentials": {"cell_angstrom": [10.5, 10.5, 30.0], "elements": "O O Si O Si O O O O O Si Si O O O O O O O Si O O Si O O O O O Si O O O O Si O Si O Si O O Si O O O Si O O O Si O Si Si Si Si Si O O O O O O O O O Si Si Si Si O Si O Si O O O Hf O O O O O O O Hf Hf O O O O O Hf Hf O O O O O O Hf Hf O O Hf O Hf O O Hf Hf O Hf Hf O O Hf O Hf O O Hf O O O O O O Hf O Hf O O Hf O O O Hf O Hf Hf O O Hf Hf O Ce O O Po Ce O O Po O O O Po O O Ce O O O Po O O Ce O O", "tags": "111011001000011111000100110010101011101010011011010000000011000001111111212212121112222111212211112111111221122112221222212122221122111211222112111111111111111111111111", "positions_angstrom": [[1.834, 3.6, 12.12], [10.229, 4.71, 9.736], [2.373, 0.396, 9.635], [2.556, 7.418, 8.911], [2.479, 2.143, 11.913], [7.248, 0.376, 20.776], [2.048, 0.667, 8.084], [3.734, 3.728, 6.15], [1.609, 9.532, 10.076], [0.396, 8.59, 7.866], [4.088, 7.032, 8.561], [5.14, 9.681, 7.032], [4.251, 5.845, 7.473], [1.771, 1.567, 10.568], [6.478, 8.909, 10.46], [7.377, 6.063, 16.978], [0.076, 7.403, 10.044], [3.422, 5.717, 11.994], [7.866, 5.01, 7.761], [4.957, 4.532, 6.835], [5.914, 10.472, 8.233], [8.247, 0.005, 9.434], [1.022, 4.642, 8.724], [4.654, 8.32, 7.771], [6.355, 1.542, 10.484], [7.084, 8.503, 13.148], [7.579, 8.41, 8.062], [7.849, 2.363, 8.501], [0.271, 7.613, 15.944], [9.134, 9.117, 5.99], [0.751, 5.838, 11.88], [1.551, 3.405, 7.812], [7.13, 4.241, 10.136], [1.189, 8.236, 9.214], [4.096, 2.189, 11.723], [10.098, 6.027, 10.734], [4.73, 7.912, 12.141], [7.139, 3.821, 8.581], [6.094, 5.671, 12.044], [9.204, 5.132, 5.618], [2.08, 5.031, 11.432], [6.347, 9.361, 5.956], [3.873, 10.435, 6.358], [2.23, 4.908, 9.805], [6.016, 8.942, 12.049], [7.524, 7.031, 5.875], [0.008, 10.439, 14.382], [9.693, 3.485, 14.882], [2.306, 0.413, 6.5], [3.952, 0.29, 9.994], [7.704, 5.474, 6.213], [7.001, 9.549, 9.056], [0.225, 5.644, 6.006], [2.143, 3.384, 6.27], [7.676, 8.526, 6.436], [5.615, 3.677, 8.052], [6.231, 4.824, 5.806], [2.024, 1.841, 5.767], [4.854, 6.55, 9.885], [8.936, 1.86, 11.104], [0.423, 7.21, 5.55], [0.58, 5.734, 7.6], [1.295, 9.807, 5.835], [1.266, 4.502, 5.441], [0.193, 8.676, 6.275], [4.789, 6.438, 11.495], [7.459, 4.932, 11.55], [7.904, 1.508, 9.918], [8.608, 6.089, 11.309], [6.875, 1.618, 15.588], [2.112, 1.293, 13.227], [4.982, 0.983, 11.079], [9.192, 6.94, 22.724], [6.737, 3.207, 15.798], [7.443, 9.693, 24.498], [5.695, 8.404, 24.118], [3.98, 3.095, 20.471], [2.197, 4.421, 22.534], [4.003, 8.362, 20.546], [3.947, 2.01, 24.556], [9.213, 7.895, 15.476], [7.372, 3.035, 20.613], [5.51, 5.601, 18.831], [9.199, 3.162, 24.122], [0.444, 0.577, 23.023], [5.701, 4.412, 22.537], [0.448, 2.011, 24.551], [2.249, 5.476, 18.859], [0.302, 1.58, 16.946], [9.253, 5.2, 18.826], [9.193, 8.405, 24.116], [7.653, 6.694, 18.94], [3.94, 9.695, 24.492], [7.444, 7.253, 24.544], [3.919, 0.397, 20.861], [9.275, 7.781, 18.901], [3.936, 5.582, 20.906], [9.248, 0.183, 18.599], [7.444, 5.822, 23.018], [7.467, 1.498, 19.103], [6.421, 8.185, 19.322], [0.42, 2.982, 20.7], [5.679, 9.594, 20.442], [3.978, 3.778, 14.061], [2.241, 9.559, 20.469], [3.942, 7.255, 24.544], [3.944, 4.45, 24.49], [2.149, 4.155, 20.398], [0.41, 1.427, 19.243], [0.44, 9.696, 24.488], [3.943, 5.824, 23.018], [5.94, 4.542, 17.027], [7.444, 5.628, 20.76], [7.449, 2.009, 24.559], [3.945, 0.577, 23.03], [0.446, 4.451, 24.485], [3.726, 6.858, 19.241], [5.698, 9.663, 22.539], [2.195, 6.943, 22.72], [5.699, 3.159, 24.124], [2.197, 1.691, 22.736], [8.065, 1.169, 14.569], [5.694, 6.937, 22.728], [1.765, 7.89, 19.512], [2.192, 9.667, 22.534], [9.197, 4.416, 22.534], [2.198, 3.162, 24.12], [5.698, 1.688, 22.742], [3.784, 1.619, 19.06], [5.451, 0.263, 18.781], [9.195, 1.691, 22.738], [7.446, 0.574, 23.031], [0.435, 5.574, 20.81], [6.636, 8.711, 15.98], [3.812, 1.313, 17.051], [2.194, 8.407, 24.113], [0.505, 6.281, 16.831], [5.698, 4.225, 20.386], [0.444, 5.826, 23.012], [7.449, 4.449, 24.492], [9.189, 9.666, 22.537], [9.174, 4.047, 20.452], [0.335, 6.581, 18.942], [0.445, 7.255, 24.54], [4.807, 9.65, 16.757], [3.986, 7.952, 17.526], [1.818, 3.619, 15.501], [0.156, 3.618, 16.638], [3.484, 1.951, 15.125], [2.028, 2.759, 18.841], [7.987, 3.919, 12.671], [3.349, 5.314, 15.177], [7.353, 0.958, 17.014], [5.891, 2.989, 18.57], [2.227, 0.246, 18.878], [7.271, 7.138, 14.95], [3.977, 4.222, 16.759], [0.599, 0.256, 20.879], [9.401, 10.275, 16.544], [3.046, 10.041, 15.127], [1.278, 7.649, 14.656], [9.176, 2.613, 18.92], [1.667, 9.54, 13.739], [0.531, 8.938, 16.847], [5.337, 10.414, 12.244], [9.273, 2.283, 13.192], [5.346, 5.919, 15.416], [5.49, 0.93, 15.107]]}, "structure_after_r2SCAN": {"cell_angstrom": [10.5, 10.5, 30.0], "elements": "O O Si O Si O O O O O Si Si O O O O O O O Si O O Si O O O O O Si O O O O Si O Si O Si O O Si O O O Si O O O Si O Si Si Si Si Si O O O O O O O O O Si Si Si Si O Si O Si O O O Hf O O O O O O O Hf Hf O O O O O Hf Hf O O O O O O Hf Hf O O Hf O Hf O O Hf Hf O Hf Hf O O Hf O Hf O O Hf O O O O O O Hf O Hf O O Hf O O O Hf O Hf Hf O O Hf Hf O Ce O O Po Ce O O Po O O O Po O O Ce O O O Po O O Ce O O", "tags": "111011001000011111000100110010101011101010011011010000000011000001111111212212121112222111212211112111111221122112221222212122221122111211222112111111111111111111111111", "positions_angstrom": [[1.855, 3.664, 12.085], [10.226, 4.702, 9.733], [2.361, 0.404, 9.635], [2.556, 7.418, 8.911], [2.515, 2.227, 11.841], [7.13, 0.673, 20.73], [2.048, 0.667, 8.084], [3.734, 3.728, 6.15], [1.604, 9.538, 10.078], [0.396, 8.59, 7.866], [4.088, 7.032, 8.561], [5.14, 9.681, 7.032], [4.251, 5.845, 7.473], [1.767, 1.6, 10.544], [6.453, 8.943, 10.457], [7.301, 6.304, 16.938], [0.07, 7.399, 10.022], [3.382, 5.835, 11.974], [7.866, 5.01, 7.761], [4.957, 4.532, 6.835], [5.914, 10.472, 8.233], [8.254, 0.0, 9.431], [1.022, 4.642, 8.724], [4.654, 8.32, 7.771], [6.37, 1.545, 10.452], [7.077, 8.646, 13.132], [7.579, 8.41, 8.062], [7.849, 2.363, 8.501], [0.212, 7.86, 15.906], [9.134, 9.117, 5.99], [0.715, 5.86, 11.874], [1.551, 3.405, 7.812], [7.102, 4.266, 10.126], [1.189, 8.236, 9.214], [4.118, 2.302, 11.596], [10.074, 6.034, 10.714], [4.729, 7.973, 12.152], [7.139, 3.821, 8.581], [6.077, 5.718, 12.042], [9.204, 5.132, 5.618], [2.068, 5.102, 11.415], [6.347, 9.361, 5.956], [3.873, 10.435, 6.358], [2.225, 4.946, 9.793], [5.99, 9.028, 12.04], [7.524, 7.031, 5.875], [-0.004, 10.728, 14.32], [9.631, 3.669, 14.872], [2.306, 0.413, 6.5], [3.943, 0.307, 9.979], [7.704, 5.474, 6.213], [7.001, 9.549, 9.056], [0.225, 5.644, 6.006], [2.143, 3.384, 6.27], [7.676, 8.526, 6.436], [5.615, 3.677, 8.052], [6.231, 4.824, 5.806], [2.024, 1.841, 5.767], [4.864, 6.586, 9.886], [8.944, 1.893, 11.096], [0.423, 7.21, 5.55], [0.58, 5.734, 7.6], [1.295, 9.807, 5.835], [1.266, 4.502, 5.441], [0.193, 8.676, 6.275], [4.784, 6.504, 11.496], [7.428, 4.963, 11.537], [7.925, 1.508, 9.916], [8.582, 6.109, 11.276], [6.792, 1.867, 15.573], [2.19, 1.41, 13.176], [4.976, 1.039, 11.033], [9.08, 7.232, 22.686], [6.634, 3.455, 15.758], [7.33, 9.985, 24.459], [5.582, 8.696, 24.08], [3.886, 3.392, 20.399], [2.084, 4.712, 22.496], [3.903, 8.66, 20.463], [3.834, 2.302, 24.518], [9.162, 8.136, 15.43], [7.269, 3.329, 20.583], [5.415, 5.894, 18.78], [9.086, 3.454, 24.084], [0.331, 0.868, 22.985], [5.588, 4.704, 22.499], [0.336, 2.302, 24.513], [2.142, 5.754, 18.803], [0.216, 1.826, 16.916], [9.161, 5.492, 18.799], [9.08, 8.697, 24.078], [7.554, 6.981, 18.898], [3.827, 9.987, 24.454], [7.331, 7.545, 24.506], [3.806, 0.69, 20.818], [9.172, 8.076, 18.76], [3.824, 5.876, 20.85], [9.138, 0.468, 18.588], [7.332, 6.113, 22.98], [7.37, 1.804, 19.086], [6.364, 8.5, 19.286], [0.323, 3.269, 20.662], [5.573, 9.884, 20.413], [3.997, 3.982, 14.027], [2.134, 9.843, 20.442], [3.829, 7.547, 24.506], [3.832, 4.742, 24.451], [2.045, 4.452, 20.363], [0.311, 1.715, 19.226], [0.327, 9.988, 24.45], [3.83, 6.116, 22.98], [5.853, 4.806, 17.002], [7.337, 5.926, 20.711], [7.336, 2.3, 24.52], [3.832, 0.868, 22.992], [0.333, 4.743, 24.447], [3.608, 7.139, 19.199], [5.586, 9.955, 22.501], [2.082, 7.235, 22.682], [5.586, 3.451, 24.086], [2.084, 1.983, 22.697], [7.998, 1.381, 14.584], [5.581, 7.229, 22.689], [1.658, 8.173, 19.479], [2.079, 9.958, 22.496], [9.084, 4.708, 22.496], [2.085, 3.454, 24.082], [5.585, 1.98, 22.704], [3.657, 1.892, 19.039], [5.325, 0.541, 18.74], [9.082, 1.983, 22.7], [7.333, 0.866, 22.993], [0.333, 5.867, 20.759], [6.606, 8.961, 15.96], [3.722, 1.568, 17.016], [2.081, 8.699, 24.075], [0.431, 6.529, 16.788], [5.6, 4.527, 20.359], [0.331, 6.118, 22.974], [7.336, 4.741, 24.454], [9.076, 9.958, 22.499], [9.077, 4.338, 20.429], [0.237, 6.867, 18.888], [0.332, 7.547, 24.502], [4.763, 9.922, 16.747], [3.932, 8.198, 17.458], [1.739, 3.846, 15.425], [0.113, 3.832, 16.602], [3.384, 2.194, 15.103], [1.916, 3.055, 18.785], [7.951, 3.951, 12.653], [3.32, 5.522, 15.091], [7.245, 1.209, 17.003], [5.833, 3.301, 18.52], [2.121, 0.527, 18.842], [7.227, 7.37, 14.965], [3.888, 4.494, 16.713], [0.49, 0.536, 20.832], [9.279, 10.474, 16.577], [2.992, 10.224, 15.13], [1.214, 7.874, 14.612], [9.079, 2.909, 18.88], [1.627, 9.742, 13.745], [0.487, 9.205, 16.779], [5.291, 10.491, 12.226], [9.294, 2.372, 13.211], [5.264, 6.21, 15.356], [5.414, 1.158, 15.088]]}, "run_times": ["melt and quench of 2 cells with the learned potential PET-MAD, 64 runs (168 atoms): 2,161 to 6,933 s each on 4 vCPUs (AMD EPYC, Intel Xeon).", "r²SCAN relaxation, 127 runs (168 atoms): 713 to 6,654 s each on 16 vCPUs (AMD EPYC, Intel Xeon).", "HSE06 single point, 4 runs (168 atoms): 959 to 1,657 s each on 16 vCPUs (AMD EPYC, Intel Xeon).", "r²SCAN relaxation, with no result as it passed its time limit: 21,604 s on 16 vCPUs (Intel Xeon)."]}